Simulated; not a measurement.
{"formula": "NH4Fe(HPO3)2", "space_group": "P6_3mc", "property": "dielectric response", "method": {"name": "r²SCAN+U+rVV10 (U = 2.5 eV on Fe) finite displacements for the vibrations and the Born charges, by forces and Berry phases, and HSE06 perturbation theory for the electronic permittivity, at 0 K, in its magnetic order and averaged over that order's domains", "program": "dft", "known_error": "In our tests of this method on magnetic insulators in which HSE06 gave a value, most of them with a U, the electronic permittivity was typically 5% from the measured one (12 crystals, whose mean errors reached 10%), and the static one typically 7% (15, many measured at room temperature, whose mean errors reached 21%), but no tested crystal was molecular or hydrogen-bonded or was made of layers or chains."}, "notes": ["Perturbation theory here doesn't take r²SCAN with spin, so the electronic permittivity is HSE06's, on the same structure.", "Harmonic stretches of bonds to H lie several per cent above the real ones.", "The indices and the reflectance, at normal incidence, hold well below the gap and above the vibrations, and the polarisability is by Clausius and Mossotti's relation. A single permittivity is a mean over directions, and the single index and the reflectance follow from the mean electronic permittivity. The principal indices are listed lowest first, and the birefringence is their spread.", "Tensors have x along a and y in the plane of a and b, and a Born tensor is that of the atom at its site's listed position, with a row for each direction of the field. An element's sites are numbered in the structure's order.", "The listed frequencies are harmonic, at Γ and transverse, with each degenerate set given once, and a negative one is imaginary. Stability away from Γ wasn't calculated.", "The remaining notes are on the crystal's structure and ground state.", "In our tests on oxides, the gap in r²SCAN with a U missed measured ones by 0.5 eV on average, and was about as often too wide as too narrow.", "r²SCAN+U+rVV10 can choose the wrong magnetic order, or give one to a crystal that really has none."], "values": {"static_permittivity": null, "electronic_permittivity": 2.83, "ionic_permittivity": null, "refractive_index": 1.68, "principal_refractive_indices": [1.584, 1.728, 1.728], "birefringence": 0.144, "reflectance_below_the_gap": 0.065, "electronic_polarisability_Å3_per_formula_unit": 14.1, "static_permittivity_tensor": null, "electronic_permittivity_tensor": [[2.98, 0, 0], [0, 2.98, 0], [0, 0, 2.51]], "born_charges_e": [{"site": "N", "mean": -0.63, "tensor": [[-0.6, 0, 0], [0, -0.6, 0], [0, 0, -0.69]]}, {"site": "H1", "mean": -0.19, "tensor": [[-0.2, 0, 0], [0, -0.2, 0], [0, 0, -0.15]]}, {"site": "H2", "mean": 0.51, "tensor": [[0.37, 0, 0], [0, 0.37, 0], [0, 0, 0.79]]}, {"site": "H3", "mean": -0.27, "tensor": [[-0.29, 0, 0], [0, -0.29, 0], [0, 0, -0.21]]}, {"site": "H4", "mean": 0.48, "tensor": [[0.55, -0.08, 0.2], [-0.08, 0.46, -0.12], [0.26, -0.15, 0.44]]}, {"site": "Fe", "mean": 3.91, "tensor": [[4.44, 0, 0], [0, 4.44, 0], [0, 0, 2.84]]}, {"site": "P1", "mean": 3.07, "tensor": [[3.94, 0, 0], [0, 3.94, 0], [0, 0, 1.32]]}, {"site": "P2", "mean": 3.46, "tensor": [[4.16, 0, 0], [0, 4.16, 0], [0, 0, 2.04]]}, {"site": "O1", "mean": -1.82, "tensor": [[-2.58, 0.72, -0.01], [0.72, -1.74, 0], [0.1, -0.06, -1.15]]}, {"site": "O2", "mean": -1.95, "tensor": [[-2.82, 0.93, -0.83], [0.93, -1.75, 0.48], [-0.51, 0.29, -1.27]]}], "infrared_active_frequencies_cm-1": [-106, 114, 164, 225, 241, 242, 263, 299, 314, 445, 491, 534, 646, 1007, 1010, 1022, 1030, 1060, 1072, 1391, 1502, 1681, 2485, 2559, 3362, 3418, 3453], "permittivity_that_each_adds": null, "other_optical_frequencies_cm-1": [-408, -408, -109, 53, 79, 80, 81, 100, 166, 183, 184, 208, 242, 265, 281, 298, 324, 445, 491, 557, 673, 1006, 1013, 1019, 1029, 1072, 1077, 1392, 1511, 1679, 2487, 2560, 3364, 3418, 3472], "highest_polar_longitudinal_frequency_cm-1": 3473}, "structure": {"cell": {"a": 5.338, "c": 12.665}, "sites": [["N", "2b", "1/3", "2/3", 0], ["H", "2a", 0, 0, 0.2393], ["H", "2b", "1/3", "2/3", 0.0807], ["H", "2b", "1/3", "2/3", 0.5599], ["H", "6c", 0.2295, 0.7705, 0.972], ["Fe", "2b", "1/3", "2/3", 0.2965], ["P", "2a", 0, 0, 0.3491], ["P", "2b", "1/3", "2/3", 0.6705], ["O", "6c", 0.1566, 0.8434, 0.3893], ["O", "6c", 0.4921, 0.5079, 0.703]], "relaxed_in": "r²SCAN+U+rVV10 (U = 2.5 eV on Fe)", "starting_structure": "a calculated one from the Materials Cloud three-dimensional crystals database, as copied in the data set Massive Atomic Diversity"}, "ground_state": {"method": "r²SCAN+U+rVV10", "program": "dft", "energy_above_hull_meV_per_atom": 37, "magnetic_order": "antiferromagnetic"}, "notes_on_the_results": {"notes": ["The static permittivity is too unsure to count as a result. A vibration at Γ is imaginary, at 408i cm⁻¹, so in r²SCAN+U+rVV10 the crystal would distort, unless zero-point motion or heat holds it. The ions' response holds only at a minimum. Moving the atoms along the vibration at 408i cm⁻¹ would lower the space group to P6_3. From the electrons and the real vibrations alone, the static permittivity would be 9.08 in the plane of a and b and 4.67 along c, with a mean of 7.61. That leaves out a polar vibration that came out imaginary or at zero, so a real crystal's value may be far higher for a field along that vibration's dipole.", "The lowest optical vibration's kinetic energy is 96% H, and the highest one's 92% H.", "By site, the lowest vibration's kinetic energy is 96% H4.", "For comparison, the crystal was relaxed again and calculated wholly in PBEsol, with a U of 3.5 eV on Fe, without dispersion forces. Its volume there is 2.0% larger, and its space group is Cmc2_1. Its gap on the k-mesh is then 2.00 eV. That gives a mean electronic permittivity of 3.26 and no firm static one, with the lowest vibration at 409i cm⁻¹. That relaxation, and any run in PBEsol with phonons or Berry phases, count in this record's times, but not in its values."]}, "run_times": {"this_property": ["r²SCAN+U+rVV10 finite-difference Γ-point phonons with their ground state (64 atoms, 45 k-points, spin-polarised): 67 min on 16 vCPUs (AMD EPYC).", "r²SCAN+U+rVV10 single point with Berry-phase polarisation, 59 runs (64 atoms, 72 k-points, spin-polarised): 38 s to 3.5 min each on 16 vCPUs, summing to 81 min.", "HSE06 single point (64 atoms, 8 k-points, spin-polarised): 3.0 min on 16 vCPUs (Intel Xeon).", "HSE06 DFPT permittivity and Born charges with their ground state (64 atoms, 8 k-points, further k-points of its own for the field's response, spin-polarised): 8.2 min on 32 vCPUs (AMD EPYC).", "PBEsol+U single point (64 atoms, 16 k-points, spin-polarised): 48 s on 16 vCPUs (Intel Xeon).", "PBEsol+U relaxation, 2 runs (64 atoms, spin-polarised): 37 s (60 k-points, 2 steps) and 56 s (16 k-points, 12 steps) on 16 vCPUs (AMD EPYC).", "PBEsol+U single point with band energies, 2 runs (64 atoms, 60 k-points, spin-polarised): 35 s (bands at 4 k-points) and 79 s (bands at 42 k-points) on 16 vCPUs.", "PBEsol+U DFPT Γ-point phonons, permittivity and Born charges with their ground state (64 atoms, 45 k-points, further k-points of its own for the field's response, spin-polarised): 9.3 min on 16 vCPUs (AMD EPYC).", "Together these used 48 vCPU-hours."]}}